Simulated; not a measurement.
{"formula": "BaSO4", "space_group": "Pnma", "property": "the elastic constants, and the bulk, shear and Young's moduli", "method": {"name": "small strains, starting from the crystal as relaxed in RPBE", "program": "our DFT code", "run_in": "RPBE", "as_run": ["Our DFT code strained the relaxed crystal, in RPBE."], "by_quantity": ["elastic constant C₁₁, elastic constant C₁₂, elastic constant C₁₃, elastic constant C₃₃, elastic constant C₄₄, elastic constant C₆₆: RPBE; from a calculation that gave no moduli"], "in_general": "The cell is strained slightly along each independent direction, its atoms are relaxed, and the elastic constants are read from the stresses, in the ground state's own method and magnetic order. The moduli are Hill's means for a dense polycrystal at 0 K. They say how a perfect crystal gives at first, and nothing of when it yields or breaks. Our DFT code, VASP or ABINIT gives the forces and stresses, and our own scripts fit the constants to them. Outside our DFT code they also relax the atoms, and they correct VASP's stress for its cutoff."}, "notes": ["Our DFT code strained the relaxed crystal, in RPBE."], "caution": "Some of these results are doubtful; see the notes after them.", "structure": {"cell": {"a": 9.143, "b": 5.692, "c": 7.398}, "sites": [["Ba", "4c", 0.1869, 0.25, 0.1558], ["S", "4c", 0.0611, 0.25, 0.6894], ["O", "4c", 0.1789, 0.25, 0.5482], ["O", "4c", 0.4118, 0.25, 0.89], ["O", "8d", 0.0799, 0.0346, 0.8082]], "relaxed_in": "RPBE", "starting_structure": "a measured one from the Crystallography Open Database"}, "values": {"bulk_modulus_in_GPa": null, "shear_modulus_in_GPa": null, "Young's_modulus_in_GPa": null}, "notes_on_the_results": {"notes": ["Elastic constants in GPa (atoms relaxed under strains of about 1%, x along a and y in the plane of a and b): C₁₁ = 65.0, C₁₂ = 30.2, C₁₃ = 29.9, C₂₂ = 55.2, C₂₃ = 28.4, C₃₃ = 70.5, C₄₄ = −1.3, C₅₅ = 19.3, C₆₆ = 11.6.", "The crystal is mechanically unstable, and has no moduli: the strain ε₄ lowers its energy. That strain's stiffness is so near zero that a small error could reverse this."], "on_the_method": {"caveats": ["The crystal is mechanically unstable, and has no moduli: the strain ε₄ lowers its energy. That strain's stiffness is so near zero that a small error could reverse this."]}}, "run_times": {"this_calculation": ["Our DFT code, RPBE relaxation in a fixed cell for the elastic constants, 7 runs (24 atoms, 48 k-points): from 4 s (2 steps) to 37 s (11 steps) on 16 vCPUs (AMD EPYC), summing to 2.8 min."]}}